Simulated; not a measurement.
{"formula": "AgPbAsS3", "space_group": "P2_1/c", "property": "refractive index and optical absorption", "method": {"name": "r²SCAN by independent particles, moved to HSE06's gap, without excitons, local fields, phonons or spin–orbit coupling", "program": "dft", "known_error": "In our tests on 54 crystals with direct gaps over 1.2 eV, it missed the refractive index measured below the gap by 3% on average, while Abbe numbers were about a quarter too high, and absorption near the edge was often only half the measured."}, "notes": ["Local fields, which are strong in a molecule or a molecular ion, would lower the index most along its bonds, and can halve the birefringence. If p, d or f levels of Pb form a band edge, spin–orbit coupling mixes them, which can brighten a weak or forbidden transition, though not one that parity forbids, and can shrink the spread between polarisations.", "The onsets share the error of HSE06's gap. In our tests on 56 compounds of Tl, Pb or Bi, HSE06 without spin–orbit coupling missed the measured gap by 0.5 eV on average, and was usually too wide.", "Coordinates of k are in the reciprocal axes of the conventional cell.", "The remaining notes are on the crystal's structure and ground state.", "r²SCAN puts Cu's and Ag's filled d levels too high, so such a compound's gap is typically 0.6 to 1.1 eV too narrow, and can close.", "With spin–orbit coupling a gap in r²SCAN is usually too narrow, so it needn't be nearer the real one than the gap without."], "caution": "Some of these results are doubtful; see the notes after them.", "structure": {"cell": {"a": 6.045, "b": 12.667, "c": 7.417, "beta": 90.12}, "sites": [["Ag", "4e", 0.1931, 0.2367, 0.3909], ["Pb", "4e", 0.2581, 0.5877, 0.3393], ["As", "4e", 0.2729, 0.5937, 0.8488], ["S", "4e", 0.0958, 0.1277, 0.6556], ["S", "4e", 0.2794, 0.0497, 0.1636], ["S", "4e", 0.381, 0.7159, 0.6434]], "relaxed_in": "r²SCAN", "starting_structure": "a measured one from the Crystallography Open Database"}, "values": {"refractive_index_at_long_wavelengths": 2.88, "electronic_permittivity": 8.31, "refractive_index_at_589_nm": 3.3, "refractive_index_at_589_nm_by_polarisation": {"at 22° from c": 3.17, "along b": 3.3, "at 22° from a": 3.42}, "birefringence_at_long_wavelengths": 0.163, "birefringence_at_589_nm": 0.247, "abbe_number": null, "onset_of_direct_absorption_at_1_per_μm_eV": 2.3, "onset_above_band_gap_eV": 0.22, "onset_of_direct_absorption_at_10_per_μm_eV": 2.65, "direct_absorption_at_589_nm_per_μm": 0.24, "efficiency_of_an_ideal_solar_cell_0.5_μm_thick_by_direct_absorption_percent": 16.8}, "ground_state": {"method": "r²SCAN", "program": "dft", "energy_above_hull_meV_per_atom": 0, "magnetic_order": "none"}, "notes_on_the_results": {"notes": ["Every transition is moved up by 0.50 eV, which makes the least direct gap 2.09 eV, as in HSE06. That is also its band gap.", "The transition across r²SCAN's least direct gap, at a point near k = (0.4, 0, −0.29), is weak: its Kane energy 2|p|²/m is 0.25 eV, as a mean over polarisations. The first transition at that point whose mean Kane energy is 1 eV or more lies 1.25 eV higher.", "Some polarisation reaches 1 per μm at 2.12 eV, and at 2.36 eV all of them do, a spread of 0.25 eV. The first polarisation lies at 42° from a and the last along b, 90° apart.", "Up to 9 eV, the mean ε₂, smoothed by 0.1 eV, has a peak of 12 at 5.1 eV.", "Light of 589 nm lies above the direct gap, so the index there is the real part of a complex one, which we haven't tested and which can change fast with the wavelength. The mean index rises by 0.4195 from 656 to 486 nm, for an Abbe number of 5.5, which doesn't count, since the crystal absorbs at or near those wavelengths.", "Sunlight (AM1.5G) offers 12.8 mA/cm² above the band gap of 2.09 eV, of which a film 500 nm thick on a mirror, with no reflection at its front, absorbs 10.2. With only the radiative loss of a perfect absorber with that gap, a film's efficiency would be 16.8%.", "Spin–orbit coupling, which is left out, narrows the least direct gap by 0.23 eV, and may move the onsets by as much. The absorption at 589 nm could then be much stronger.", "The remaining notes are on the crystal's structure and ground state.", "The ground state's band edges weren't searched for again with spin–orbit coupling, so its gap with that may be too wide."]}, "run_times": {"this_property": ["HSE06 single point with band energies (24 atoms, 18 k-points, bands at 8 k-points): 37 s on 32 vCPUs (AMD EPYC).", "r²SCAN single point with independent-particle optics (24 atoms, 36 k-points, 18-point k-mesh for the optics, 237 bands, k·p interpolation between the k-points): 2.5 min on 4 vCPUs (AMD EPYC).", "r²SCAN single point with independent-particle optics (24 atoms, 36 k-points, 1 k-point for the optics, 41 empty bands): 21 s on 16 vCPUs (AMD EPYC).", "Together these used 35 vCPU-minutes."]}}